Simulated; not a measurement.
{"formula": "Ni2Pt8Ge", "space_group": "C2/m", "property": "plasma frequency and Fermi velocity", "method": {"name": "r²SCAN", "program": "The DFT code and BoltzTraP2 26.3.1", "known_error": "In our tests on 28 metals, its plasma frequencies missed the measured ones by 13% in the median and were mostly too high, most of all in the magnets Fe and FeSn, at 1.7 and 2.6 times the measured."}, "notes": ["BoltzTraP2 interpolated the bands from 7989 irreducible k-points. The sums over the Fermi surface are at 300 K, without spin–orbit coupling. The plasma frequency is Drude's, unscreened. All electrons are taken to have one mean free path λ, which isn't calculated. Correlations that make electrons heavier are left out.", "These are the figures of the magnetic order that is given, and can change much with that order.", "The remaining notes are on the crystal's structure and ground state.", "r²SCAN can give a metal moments that are too large, or that the real one lacks, and can choose the wrong order."], "structure": {"cell": {"a": 13.884, "b": 3.949, "c": 6.032, "beta": 103.44}, "sites": [["Ni", "4i", 0.2779, 0, 0.3551], ["Pt", "4i", 0.0959, 0, 0.4625], ["Pt", "4i", 0.1772, 0, 0.9283], ["Pt", "4i", 0.3456, 0, 0.78], ["Pt", "4i", 0.4595, 0, 0.2545], ["Ge", "2a", 0, 0, 0]], "relaxed_in": "r²SCAN", "starting_structure": "a calculated one from the Alexandria database"}, "values": {"plasma_frequency_eV": 3.36, "rms_fermi_velocity_1e5_m_per_s": 2.95, "resistivity_times_mean_free_path_1e-16_ohm_m2": 15.2, "lowest_plasma_frequency_eV": 3.25, "highest_plasma_frequency_eV": 3.54, "resistivity_times_mean_free_path_along_best_axis_1e-16_ohm_m2": 14.2, "resistivity_times_mean_free_path_along_worst_axis_1e-16_ohm_m2": 17.6, "spin_polarisation_of_current_percent": 23}, "ground_state": {"method": "r²SCAN", "program": "dft", "energy_above_hull_meV_per_atom": 83, "magnetic_order": "ferromagnetic"}, "notes_on_the_results": {"notes": ["The plasma frequency is 3.54 eV at 30° from the normal to the ab plane, 3.29 along b and 3.25 at 9° from [10−1], with a root mean square of 3.36.", "The resistivity times λ is 17.6 × 10⁻¹⁶ Ω m² at 13° from [10−1] and 14.2 across that direction, with a harmonic mean of 15.2.", "The mean plasma frequency is 2.63 eV for the majority spin and 2.09 eV for the minority spin, which add in squares. In these sums the two spins have 0.30 and 0.43 states per eV and atom, with root-mean-square velocities of 3.62 and 2.38 × 10⁵ m/s. With one relaxation time, the current's spin polarisation is 23%, in favour of the majority spin."]}, "run_times": {"this_property": ["r²SCAN single point with band energies, 33 runs (11 atoms, 640 k-points, spin-polarised): from 42 s (bands at 443 k-points) to 4.2 min (bands at 444 k-points) on 16 vCPUs, summing to 53 min.", "BoltzTraP2, band interpolation and Boltzmann transport, 4 runs (11 atoms, 18 bands): from 9 s (952 irreducible k-points) to 46 s (2,684 irreducible k-points) on 4 vCPUs (AMD EPYC), summing to 78 s.", "BoltzTraP2, band interpolation and Boltzmann transport (11 atoms, 18 bands, 7,989 irreducible k-points): 2.5 min on 32 vCPUs (Intel Xeon).", "Together these used 15 vCPU-hours."]}}